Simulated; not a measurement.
{"formula": "La5B4N9", "space_group": "Pbcm", "property": "Seebeck coefficient against doping and temperature", "of": {"carriers": "holes"}, "method": {"name": "Boltzmann equation at a constant relaxation time, on r²SCAN's bands with spin–orbit coupling", "program": "The DFT code and BoltzTraP2 26.3.1", "known_error": "In our only tests with gaps over 1 eV in r²SCAN, on three oxides and TiCoSb, whose gaps reach 2.2 eV, it fell short of all 14 measured coefficients, typically by a third. Our checks add no k-points between the lines that a note describes, so a value can occasionally be off by several times what they show, above all where many bands cross near an edge, as in a supercell."}, "notes": ["Each mass is that of one parabolic band with as many holes and the same conductivity or Seebeck coefficient.", "The values without an axis are for grains of all orientations side by side.", "While one sign of carrier conducts, the coefficient depends on how the relaxation time changes with energy, and not on its length. The second set of values has scattering in proportion to the density of states, which in doped crystals missed measurements by more, nearly always falling short, and sometimes had the wrong sign.", "The highest power factor is sought among the dopings of 10¹⁷ to 10²¹ per cm³ that give the coefficient the carriers' own sign, and leave the Fermi level within 0.5 eV of the gap.", "Doping only moves the Fermi level in the static crystal's bands, which is crude at 10²¹ per cm³. Phonon drag and polarons are left out, and whether the crystal can be so doped or so heated isn't calculated.", "The remaining notes are on the crystal's structure and ground state.", "The gap in r²SCAN is typically 20 to 30% too narrow, by our tests."], "structure": {"cell": {"a": 9.804, "b": 12.632, "c": 7.704}, "sites": [["La", "4c", 0.0101, 0.25, 0], ["La", "4d", 0.0053, 0.0049, 0.25], ["La", "4d", 0.3602, 0.8218, 0.25], ["La", "8e", 0.3456, 0.0853, 0.0035], ["B", "4d", 0.2441, 0.2588, 0.25], ["B", "4d", 0.4336, 0.5855, 0.25], ["B", "8e", 0.2263, 0.6288, 0.094], ["N", "4d", 0.1541, 0.3533, 0.25], ["N", "4d", 0.16, 0.6758, 0.25], ["N", "4d", 0.1785, 0.1533, 0.25], ["N", "4d", 0.3916, 0.2735, 0.25], ["N", "4d", 0.4669, 0.0022, 0.25], ["N", "8e", 0.1426, 0.5865, 0.5392], ["N", "8e", 0.3758, 0.6205, 0.0832]], "relaxed_in": "r²SCAN", "starting_structure": "a calculated one from the Materials Project"}, "values": {"net_doping_per_cm3": [1e+18, 1e+19, 1e+20, 1e+21], "seebeck_coefficient_microvolt_per_K": {"300 K": [606, 408, 218, 64], "600 K": [684, 486, 289, 99], "900 K": [715, 519, 321, 123]}, "seebeck_coefficient_with_scattering_by_density_of_states_microvolt_per_K": {"300 K": [546, 349, 161, 42], "600 K": [639, 441, 247, 79], "900 K": [683, 488, 291, 103]}, "seebeck_coefficient_by_axis_microvolt_per_K": {"a": {"300 K": [588, 390, 195, 25], "600 K": [655, 456, 259, 76], "900 K": [697, 501, 304, 118]}, "b": {"300 K": [586, 389, null, null], "600 K": [null, null, null, null], "900 K": [null, null, null, null]}, "c": {"300 K": [624, 427, 237, 82], "600 K": [703, 505, 307, 111], "900 K": [727, 530, 331, 127]}}, "conductivity_over_relaxation_time_1e18_per_ohm_m_s": {"300 K": [0.01, 0.1, 0.98, 7.2], "600 K": [0.0078, 0.078, 0.76, 6.0], "900 K": [0.0061, 0.061, 0.6, 4.9]}, "conductivity_over_relaxation_time_by_axis_1e18_per_ohm_m_s": {"a": {"300 K": [0.0077, 0.077, 0.72, 3.3], "600 K": [0.0047, 0.047, 0.45, 2.7], "900 K": [0.0033, 0.033, 0.32, 2.3]}, "b": {"300 K": [0.0076, 0.075, null, null], "600 K": [null, null, null, null], "900 K": [null, null, null, null]}, "c": {"300 K": [0.016, 0.16, 1.5, 14], "600 K": [0.014, 0.14, 1.4, 12], "900 K": [0.012, 0.12, 1.2, 10]}}, "undoped_seebeck_coefficient_microvolt_per_K": {"900 K": -441}, "undoped_seebeck_coefficient_with_scattering_by_density_of_states_microvolt_per_K": {"900 K": -487}, "undoped_seebeck_coefficient_by_axis_microvolt_per_K": {"a": {"900 K": -389}, "b": {"900 K": -734}, "c": {"900 K": -238}}, "undoped_conductivity_over_relaxation_time_1e18_per_ohm_m_s": {"900 K": 0.00048}, "undoped_conductivity_over_relaxation_time_by_axis_1e18_per_ohm_m_s": {"a": {"900 K": 0.00024}, "b": {"900 K": 0.00052}, "c": {"900 K": 0.00069}}, "undoped_carriers_of_each_sign_per_cm3": {"900 K": 2.3e+16}, "fermi_level_below_the_valence_band_top_eV": {"300 K": [-0.12, -0.06, 0.01, 0.12], "600 K": [-0.3, -0.18, -0.06, 0.1], "900 K": [-0.5, -0.32, -0.14, 0.07]}, "conductivity_mass_in_electron_masses": {"300 K": [2.7, 2.8, 2.9, 3.9], "600 K": [3.6, 3.6, 3.7, 4.7], "900 K": [4.6, 4.6, 4.7, 5.8]}, "seebeck_mass_in_electron_masses": {"300 K": [2.4, 2.4, 2.4, 2.2], "600 K": [2.2, 2.2, 2.2, 1.8], "900 K": [1.9, 1.9, 1.9, 1.6]}, "highest_power_factor_over_relaxation_time_1e10_W_per_m_K2_s": {"300 K": 5.2, "600 K": 8.4, "900 K": 9.1}, "doping_at_that_power_factor_per_cm3": {"300 K": 2e+20, "600 K": 4e+20, "900 K": 4e+20}, "seebeck_coefficient_at_that_power_factor_microvolt_per_K": {"300 K": 155, "600 K": 183, "900 K": 192}, "gap_of_these_bands_eV": 1.56}, "ground_state": {"method": "r²SCAN", "program": "dft", "energy_above_hull_meV_per_atom": 3, "magnetic_order": "none"}, "notes_on_the_results": {"notes": ["The bands have a gap of 1.56 eV, against a gap of 1.56 eV without spin–orbit coupling. r²SCAN puts empty f bands too low and filled ones too high, so these results would be unreliable if the narrow f bands of La lay near a band edge, which this calculation doesn't tell.", "The sums count the calculated bands' states within 1.2 eV of the band edges, with BoltzTraP2's limit on the Fermi function's argument (fd._FD_XMAX) set to 60. For the second set, our script finds the mean squared velocity at each energy in bins of 0.005 meV, on up to eight randomly shifted k-meshes.", "BoltzTraP2 interpolated the bands from 140 k-points that symmetry leaves distinct, and misses further points near the edges by about 1 meV. The crystal's lattice planes lie up to 12.6 Å apart, so each k-point near a band edge was put on a line of 12 across the zone, at right angles to those planes. As a check, the sums were repeated with lines of half as many, and with a Fourier series that is smoother from one line to the next, each time with other random shifts. That changes the given tables of Seebeck coefficients and conductivities by 5% or less, with a coefficient's size taken as at least 86 μV/K and at most 500. Any that it changes by over 5%, or doesn't give, is null, as is an axis's coefficient wherever its conductivity is. So is any mass or power factor that rests on one, or itself changes by over 10%, or whose best doping isn't settled.", "The undoped values hang on the gap, and the coefficient above all on the assumption that electrons and holes have the same relaxation time. At 900 K they hold only for a perfect crystal, since a real one's defects can outnumber so few carriers. At 300 and 600 K so few carriers cross the gap that they aren't given."]}, "run_times": {"this_property": ["r²SCAN+SOC single point with band energies, 2 runs (72 atoms, 12 k-points): 4.5 min (bands at 16 k-points) and 8.9 min (bands at 53 k-points) on 16 vCPUs (Intel Xeon).", "r²SCAN+SOC single point with band energies, 2 runs (72 atoms, 12 k-points): 8.8 min (bands at 51 k-points) and 11 min (bands at 50 k-points) on 16 vCPUs (Intel Xeon).", "BoltzTraP2, band interpolation and Boltzmann transport, 3 runs (72 atoms, 33 bands): from 9 s (140 irreducible k-points) to 11 s (80 irreducible k-points) on 4 vCPUs (AMD EPYC), summing to 29 s.", "Together these used 9.0 vCPU-hours."]}}